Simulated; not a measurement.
{"formula": "YCuO2", "space_group": "R-3m", "property": "point defect", "of": {"defect": "Cu on Y's site"}, "method": {"name": "DD-RSH-CAM supercell at one k-point, with the atoms held where r²SCAN left them after a search in PBEsol, and corrected for its size", "program": "VASP 6.6.1, with our DFT code for the band gap and the permittivities, and pydefect 0.10.1 for the correction", "known_error": "This sort of defect wasn't checked systematically, but donors' levels deeper than 0.1 eV were 0.4 eV from measured ones on average, and anion vacancies' 0.2 eV."}, "notes": ["Charges from 0 to −4 were calculated, in a supercell of 64 atoms whose images lie 9.9 Å apart. There, at one mean-value k-point, away from Γ, VASP relaxed 17 defect structures with PBEsol, and then, with r²SCAN, the best at each charge that the defect held. A relaxation stops, often at its first step in the second functional, once it is predicted to gain under 4 meV more in the first or 8 meV in the second, and that gain is counted. One that runs out of steps may have up to 50 meV left. The size correction (after Kumagai and Oba) uses a static permittivity of 7.7 to 11.7 by axis.", "Each charge's spin was chosen in PBEsol, at a k-point that splits degenerate levels, so a higher one may be the true one. Only the nearest neighbours are listed, so longer bonds may be left out.", "The remaining notes are on the crystal's structure and ground state.", "r²SCAN binds monovalent Cu in oxides too weakly against divalent Cu and the metal, by about 0.1 eV for each Cu atom in our test against measurement. So it makes Cu₂O unstable against CuO and Cu, though the real one is stable.", "r²SCAN puts Cu's and Ag's filled d levels too high, so such a compound's gap is typically 0.8 to 1.5 eV too narrow, and can close."], "caution": "Some of these results are doubtful; see the notes after them.", "values": {"host_band_gap_eV": 4.99, "stable_charges": null, "transition_levels": [{"charges": "0/-1", "above_valence_band_eV": null, "below_conduction_band_eV": null}, {"charges": "-1/-2", "above_valence_band_eV": null, "below_conduction_band_eV": null}, {"charges": "-2/-4", "above_valence_band_eV": null, "below_conduction_band_eV": null}]}, "structure": {"cell": {"a": 3.533, "c": 17}, "sites": [["Y", "3a", 0, 0, 0], ["Cu", "3b", 0, 0, 0.5], ["O", "6c", 0, 0, 0.3936]], "relaxed_in": "r²SCAN", "starting_structure": "a calculated one from the Materials Project"}, "ground_state": {"method": "r²SCAN", "program": "our DFT code", "energy_above_hull_meV_per_atom": 21, "magnetic_order": "none"}, "notes_on_the_results": {"notes": ["VASP then ran DD-RSH-CAM on four of the defect's structures and on the perfect cell, with the atoms held. Those are the states that were stable in r²SCAN or might become so, and the hybrid hasn't tested any other charge. The valence-band top is the perfect cell's highest level, moved by r²SCAN's step from its k-point to the true top, and the gap of 5.0 eV is DD-RSH-CAM's by our DFT code. DD-RSH-CAM's share of exact exchange falls from 100% at short range to 22% at long range, which is the inverse of the crystal's electronic permittivity, and is half way between at 0.4 Å. In our tests DD-RSH-CAM gives Cu₂O its measured gap, but makes those of CuCl, CuBr and CuI 0.5 to 0.8 eV too wide.", "As the Fermi level rises through the gap, the defect's charge seems to go from 0 to −1, then −2, then −4. (0/−1) isn't settled, and came out 1.98 eV above the valence-band top and 3.01 eV below the conduction-band bottom. (−1/−2) isn't settled, and came out 3.44 eV above the valence-band top and 1.56 eV below the conduction-band bottom. (−2/−4) isn't settled: at a charge of −3, the search for a trapped hole found only one that has at most a quarter of its orbital on any one atom, and whose depth this method can't give. Such a carrier can still be a small polaron that one atom shares with its neighbours. By r²SCAN or r²SCAN+rVV10, with the self-interaction taken out, most that we examined had over two thirds of their orbital on seven atoms. Whatever that state's energy, the charges −2 and −4 cross 4.47 eV above the valence-band top and 0.52 eV below the conduction-band bottom. The charge of −2 may not be stable at all, since the state at a charge of −3 may lie lower. No positive state was found to be stable in the gap.", "Counting from the valence-band top, the study from r²SCAN's energies, in HSE06's gap of 3.9 eV, has (0/−1) at 1.46 eV; (−1/−2) at 1.71 eV; (−2/−4) unsettled at 3.54 eV. That puts (0/−1) 2.45 eV and (−1/−2) 2.20 eV below HSE06's conduction-band bottom.", "At a charge of −2, it has 3 O at 2.06 Å, where Y had 6 O at 2.28 Å (of which 3 O are now 3.37 to 3.40 Å away), and lies 1.2 Å off the site. At a charge of −1, with one unpaired electron and 89% of the atoms' spin on one Cu, it has 3 O at 1.92 to 1.96 Å, where Y had 6 O at 2.28 Å (of which 3 O are now 2.84 to 3.13 Å away), and lies 0.8 Å off the site. At a charge of −4, it has 3 O at 2.06 Å, where Y had 6 O at 2.28 Å (of which 3 O are now 3.37 to 3.41 Å away), and lies 1.2 Å off the site, and 3 Cu atoms have moved 0.6 to 0.7 Å off their sites. At a charge of 0, with two unpaired electrons and 72% of the atoms' spin on three Cu, it has 6 O at 2.17 Å, where Y had 6 O at 2.28 Å.", "At a charge of 0, DD-RSH-CAM leaves a force of 1.3 eV/Å, net of any in the perfect cell, on an atom, so that state might gain up to some tenths of an eV by relaxing.", "Where Cu has a partly filled d or f shell, its levels are less sure, since its structures and spins are r²SCAN's, and a hybrid too can misplace such a shell. No run was made at a positive charge, since the search stops where PBEsol shows no level of the defect's own for more holes, so such a state isn't ruled out.", "Another form of this crystal is 1 meV per atom lower, so this one may be unstable to a distortion that this supercell can't hold."]}, "run_times": {"this_property": ["Our DFT code, r²SCAN DFPT permittivity and Born charges with their ground state (4 atoms, 256 k-points, further k-points of its own for the field's response): 34 s on 4 vCPUs (AMD EPYC 7R43).", "Our DFT code, RPA@r²SCAN dielectric matrix at one q-point with its ground state (4 atoms, 16 k-points, 550 empty bands, 150 eV screening cutoff): 4 s on 4 vCPUs (AMD EPYC).", "Our DFT code, DD-RSH-CAM single point (4 atoms, 196 k-points): 12 s on 16 vCPUs (AMD EPYC).", "Our DFT code, DD-RSH-CAM's screened stand-in single point with band energies (4 atoms, 196 k-points, bands at 3 k-points): 25 s on 16 vCPUs (AMD EPYC).", "Our DFT code, r²SCAN single point (4 atoms, 196 k-points): 4 s on 4 vCPUs (AMD EPYC).", "Our DFT code, HSE06 single point with band energies, 2 runs (4 atoms, 196 k-points): 15 s (bands at 1 k-point) and 17 s (bands at 3 k-points) on 16 vCPUs (AMD EPYC).", "Our DFT code, r²SCAN single point with band energies (4 atoms, 320 k-points, bands at 4 k-points): 4 s on 4 vCPUs (AMD EPYC).", "Our DFT code, r²SCAN DFPT Γ-point phonons, permittivity and Born charges with their ground state (4 atoms, 256 k-points, further k-points of its own for the field's response): 19 s on 4 vCPUs (AMD EPYC).", "pydefect, finite-size charge corrections, 24 runs: 2 to 3 s each on 4 vCPUs (AMD EPYC), summing to 66 s.", "Its runs, timed or not, include those on the perfect crystal, and the semilocal search for the defect's structures."]}}